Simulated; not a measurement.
{"formula": "K2MnCr2Se6", "space_group": "C2/m", "property": "orbital make-up of the electronic states", "method": {"name": "r²SCAN+rVV10, with Löwdin's projections of the states", "program": "our DFT code", "known_error": "In our tests on 61 crystals, our DFT code and VASP agreed within 0.05 eV on a centre and 1 point on a share nine times in ten, but another choice of orbitals often changes a share by 10 to 60% of itself, and typically moves a centre by 0.1 eV, or by 0.3 for an early metal's d and 0.7 for a metal's p."}, "notes": ["Our DFT code projects the states on free atoms' orbitals, made orthogonal by Löwdin's method, and our own script averages over energy, so counts and shares are approximate.", "A shell's centre is the mean energy of the middle 80% of its filled states, over all its element's atoms, and its marks are the means around their 10% and 90% points. Its count includes its share of the bonds, so a formally empty shell has one too.", "Energies are from the valence-band top, and states are counted down to −12 eV, or −17 for K 3p, Cr 3d and Se 4p. A shell may have gaps between its marks, so its centre is a mean and needn't be a level. Weight in a distant band can pull a mark far out, and the centre too.", "The shares of the highest filled and the lowest empty state are means over any states that are degenerate with them. Those within 0.3 eV can differ, since a flatter band nearby can outweigh that state.", "The rest of the states lies in shells that aren't named, such as most elements' outer s, or in no orbital, as between the atoms. Most metals' empty p shells aren't projected on, so their neighbours' counts and shares take in part of that weight.", "These states are calculated without spin–orbit coupling, which would split Se 4p.", "The remaining notes are on the crystal's structure and ground state.", "Without a U, the gap in r²SCAN+rVV10 of a compound with moments on an open d shell can be several times too narrow.", "r²SCAN+rVV10 can choose the wrong magnetic order, or give one to a crystal that really has none."], "caution": "The crystal's structure or ground state is in some doubt; see the notes after the results.", "values": {"filled_shells": {"K 3p": {"electrons_per_atom": 6.0, "centre_eV": -14.37, "lower_mark_eV": -14.5, "upper_mark_eV": -14.0}, "Mn 3d": {"electrons_per_atom": 5.3, "centre_eV": -3.6, "lower_mark_eV": -4.7, "upper_mark_eV": -2.2}, "Cr 3d": {"electrons_per_atom": 4.7, "centre_eV": -2.18, "lower_mark_eV": -4.7, "upper_mark_eV": -0.9}, "Se 4p": {"electrons_per_atom": 4.7, "centre_eV": -2.77, "lower_mark_eV": -4.6, "upper_mark_eV": -0.9}}, "shares_within_0.3_eV_of_the_valence_band_top_percent": {"Se 4p": 89, "Cr 3d": 8, "Mn 3d": 1, "the rest": 3}, "shares_within_0.3_eV_of_the_conduction_band_bottom_percent": {"Se 4p": 61, "Mn 3d": 24, "Cr 3d": 7, "the rest": 7}, "shares_of_the_highest_filled_state_percent": {"Se 4p": 98, "the rest": 2}, "shares_of_the_lowest_empty_state_percent": {"Se 4p": 48, "Mn 3d": 24, "Cr 3d": 13, "the rest": 15}, "other_spins_edge_below_the_valence_band_top_eV": 0.14, "other_spins_edge_above_the_conduction_band_bottom_eV": 0.73, "top_and_bottom_have_opposite_spins": false}, "structure": {"cell": {"a": 6.406, "b": 11.087, "c": 7.879, "beta": 105.93}, "sites": [["K", "4g", 0, 0.1678, 0], ["Mn", "2c", 0, 0, 0.5], ["Cr", "4h", 0, 0.3324, 0.5], ["Se", "4i", 0.2708, 0, 0.3201], ["Se", "8j", 0.2265, 0.1633, 0.6796]], "relaxed_in": "r²SCAN+rVV10", "starting_structure": "a calculated one from the Alexandria database"}, "ground_state": {"method": "r²SCAN+rVV10", "program": "our DFT code", "energy_above_hull_meV_per_atom": 0, "magnetic_order": "ferromagnetic", "kind_of_order_is_decided_in_this_method": false}, "notes_on_the_results": {"notes": ["The highest energy at which K 3p holds most of the states is −14.19 eV, with no empty range between that and the next filled states.", "The remaining notes are on the crystal's structure and ground state.", "The magnetic order is undecided, since the lowest states are too close to rank with confidence.", "The gap depends on the order: in r²SCAN+rVV10 and on the same k-points, another state, with opposed spins and no net moment, has a gap that is 0.13 eV wider."]}, "run_times": {"this_property": ["Our DFT code, r²SCAN+rVV10 single point with density of states (11 atoms, 144 k-points, 968-point k-mesh for the density of states, spin-polarised): 2.0 min on 16 vCPUs (AMD EPYC)."]}}